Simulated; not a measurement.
{"subject": "InAs with Ga on 3.12% of the In sites (5.6×10²⁰ cm⁻³)", "series": ["Dopants on 3.12% of the In sites of InAs (5.6×10²⁰ cm⁻³)", "Ga on In in InAs"], "host": {"name": "InAs", "space_group": "F-43m", "conventional_vectors_ang": {"a": [6.082, 0.0, 0.0], "b": [0.0, 6.082, 0.0], "c": [0.0, 0.0, 6.082]}, "about": "Its lattice was relaxed beforehand in our DFT code, with r²SCAN+rVV10.", "conduction_edge_at": "Γ", "valence_edge_at": "Γ"}, "cell": {"about": "One neutral dopant in a periodic cell with the undoped lattice, so the dopants form an ordered array, all of them substitutional, with no pairs, clusters or compensating defects. It doesn't show whether so much can be dissolved, or how much of it would be active in a real sample. In particular, one neutral dopant can't form a negative DX centre by taking another's electron.", "formula": "In31As32Ga", "nearest_dopants_apart_ang": 12.2, "vectors_ang": [[12.165, 0.0, 0.0], [0.0, 12.165, 0.0], [0.0, 0.0, 12.165]]}, "structure": {"method": "r²SCAN in VASP 6.6.1 (our patched build), on a k-mesh of 3×3×3, through Γ, with our own optimiser. PBEsol first relaxed 6 starts with no symmetry in a cell of 64 atoms: the dopant on its site, with its neighbours moved out or in, with a bond broken in either of two ways, and shaken. r²SCAN then relaxed the lowest few there, each with the symmetry that it nearly had, and the best once more with no symmetry and a bond stretched. A form with less symmetry is taken only if it's lower by about 0.03 eV. In r²SCAN, a dopant whose valence differs from the replaced atom's began with a moment, and unless one is given lost it, or was lower without it. A hybrid's own relaxation, which wasn't run, might trap a carrier that this leaves free.", "site": "In site, beside 4 As", "point_group": "-43m", "keeps_the_site's_symmetry": true, "dopant's_move_ang": 0.0, "bonds_ang": ["As 2.492", "As 2.492", "As 2.492", "As 2.492"], "the_replaced_atom's_bonds_ang": ["As 2.634", "As 2.634", "As 2.634", "As 2.634"], "atoms_near_the_dopant_ang": ["Ga 0.000 0.000 0.000", "As 1.439 1.439 1.439", "As 1.439 -1.439 -1.439", "As -1.439 1.439 -1.439", "As -1.439 -1.439 1.439"]}, "lattice_strain": {"method": "r²SCAN in VASP 6.6.1 (our patched build): the doped cell's stress, less the undoped cell's and corrected for the plane waves' cutoff and the forces left on its atoms, over the host's stiffness. This is the strain that would free the cell, to first order, averaged over the dopant's orientations. It includes the free carriers' own effect. The bands below are at the undoped lattice, and the gap's further change is the undoped host's under this strain, in r²SCAN.", "known_error": "Against measured lattices, for 17 dopants in Si, Ge, diamond, GaAs, GaSb and two oxides, the median error in the strain over the dopants' density was 0.25 Å³, or 9%, with every sign right, which passed our check. In those oxides, Nb's in SrTiO₃ was 1% too large, and Sn's in In₂O₃ 37% too small. It has no layered host.", "mean_linear_strain_percent": -0.222, "linear_strain_over_the_dopants'_density_ang3": -4.0, "gap's_further_change_eV": 0.037}, "bands": {"method": "Each method is a self-consistent run in VASP 6.6.1 (our patched build) on the structure above, with a Gaussian smearing of 0.08 eV and no spin–orbit coupling. Our own script unfolds its orbitals by projecting them on the host's Bloch states. A doped cell's band edge is where most of the weight of the host's edge state has gone, so the dopant's own states may lie in the gap beyond it. Where the dopant splits degenerate states, an edge or valley is the mean of those that fold onto one k-point of the cell. Changes are from the same cell with no dopant, and an edge's own shift is against the mean potential at the cores of the host's atoms beyond the dopant's neighbours. A share on an atom is that of the weight within all the atoms' spheres. Carriers count as free where over half of their orbital (or 35%, if that gives a whole number of them) lies on the host's few states nearest the edge, or nearly all on its nearest dozen, and the edge itself holds some. Two filled orbitals that share one such state evenly count as one. The plane waves reach 430 eV, with the PAW files As_GW, Ga_d_GW and In_d_GW. The array folds host states near the conduction edge onto each other, and the dopant's self-consistent potential mixes them. The scattering potential is the root-mean-square matrix element between those that first become nearly level, about 1.27 eV from the edge and 0.90 Å⁻¹ apart, times the cell's volume. Where a second band is nearly level at the same wavevector, the mean includes the element with it too, which may be zero by symmetry. In the Born approximation the rate of scattering between them goes as its square. It isn't a mobility, and says nothing of scattering between other states. It's left out where the dopant mixes them strongly with further levels.", "known_error": "For 11 isovalent dopants in tetrahedral hosts and In₂O₃, HSE06's change of gap, with the lattice free, always had the measured sign, and a median error of 0.02 eV, or 18% (15 to 34% in the meta-GGAs). It missed our check on the differences between one host's dopants. In our tests on F in ZnO and Al in Si, a cutoff of 620 eV with finer grids moved the meta-GGAs' change of gap, Fermi level and mass by at most 1%. For Al in 54 atoms of Si, a finer k-mesh moved HSE06's by 3%, 1% and under 1%. The array's shape matters. For 147 dopants in two shapes of cell, scaled to one concentration, r²SCAN's change of gap differed by a median of 0.012 eV (28% of it), and for one in ten by over 0.04 eV, or more than its own size. ", "HSE06, a screened hybrid": {"k_mesh": "2×2×2, shifted off Γ", "spin": "It was run without spin.", "outcome": "It gives no free carriers.", "undoped_gap_eV": 0.385, "gap_change_eV": -0.025, "conduction_edge": {"shift_eV": -0.031, "weight_kept_percent": 99, "on_the_dopant_percent": 2.0}, "valence_edge": {"shift_eV": -0.006, "weight_kept_percent": 99, "on_the_dopant_percent": 0.5}, "gap_between_the_cell's_filled_and_empty_bands_at_the_k_points_run_eV": 0.361, "conduction_band_at_the_level_that_one_electron_for_each_dopant_would_reach": {"slope_over_the_undoped_band's": 1.0, "at_each_pair_of_k_points": [1.0, 1.0, 1.0, 1.0], "with_only_the_seven_nearest_put_down_to_the_array": 1.0, "with_the_array's_own_slowing": 1.0, "weight_kept_percent": 98, "on_the_dopant_percent": 2.1, "mostly_in_its_shell": "s", "on_the_replaced_atom_when_undoped_percent": 1.9}, "scattering_potential_for_electrons_eV_ang3": 65.0}, "r²SCAN, a meta-GGA": {"k_mesh": "6×6×6, shifted off Γ", "spin": "It was run without spin.", "outcome": "It gives no free carriers.", "gap_change_eV": -0.026, "conduction_edge": {"shift_eV": -0.033, "weight_kept_percent": 99, "on_the_dopant_percent": 2.0}, "valence_edge": {"shift_eV": -0.007, "weight_kept_percent": 99, "on_the_dopant_percent": 0.5}, "conduction_band_at_the_level_that_one_electron_for_each_dopant_would_reach": {"slope_over_the_undoped_band's": 1.0, "at_each_pair_of_k_points": [1.0, 1.0, 1.0, 1.0], "with_only_the_seven_nearest_put_down_to_the_array": 1.0, "with_the_array's_own_slowing": 1.0, "weight_kept_percent": 97, "on_the_dopant_percent": 2.0, "mostly_in_its_shell": "s", "on_the_replaced_atom_when_undoped_percent": 2.0}, "scattering_potential_for_electrons_eV_ang3": 67.0}, "TASK, a meta-GGA made for band gaps": {"k_mesh": "6×6×6, shifted off Γ", "spin": "It was run without spin.", "outcome": "It gives no free carriers.", "gap_change_eV": -0.029, "conduction_edge": {"shift_eV": -0.036, "weight_kept_percent": 99, "on_the_dopant_percent": 2.5}, "valence_edge": {"shift_eV": -0.007, "weight_kept_percent": 99, "on_the_dopant_percent": 0.5}, "conduction_band_at_the_level_that_one_electron_for_each_dopant_would_reach": {"slope_over_the_undoped_band's": 1.0, "at_each_pair_of_k_points": [1.0, 1.0, 1.0, 1.0], "with_only_the_seven_nearest_put_down_to_the_array": 1.0, "with_the_array's_own_slowing": 1.0, "weight_kept_percent": 98, "on_the_dopant_percent": 2.3, "mostly_in_its_shell": "s", "on_the_replaced_atom_when_undoped_percent": 1.8}, "scattering_potential_for_electrons_eV_ang3": 73.0}, "LAK, a meta-GGA made for gaps and bonding": {"k_mesh": "6×6×6, shifted off Γ", "spin": "It was run without spin.", "outcome": "It gives no free carriers.", "gap_change_eV": -0.031, "conduction_edge": {"shift_eV": -0.036, "weight_kept_percent": 99, "on_the_dopant_percent": 2.2}, "valence_edge": {"shift_eV": -0.005, "weight_kept_percent": 99, "on_the_dopant_percent": 0.5}, "gap_between_the_cell's_filled_and_empty_bands_at_the_k_points_run_eV": 0.562, "conduction_band_at_the_level_that_one_electron_for_each_dopant_would_reach": {"slope_over_the_undoped_band's": 1.0, "at_each_pair_of_k_points": [1.0, 1.0, 1.0, 1.0], "with_only_the_seven_nearest_put_down_to_the_array": 1.0, "with_the_array's_own_slowing": 1.0, "weight_kept_percent": 97, "on_the_dopant_percent": 2.3, "mostly_in_its_shell": "s", "on_the_replaced_atom_when_undoped_percent": 2.0}, "scattering_potential_for_electrons_eV_ang3": 73.0}}, "run_times": ["PBEsol relaxation of a doped cell in VASP, 6 runs (64 atoms): 160 to 292 s each on 16 vCPUs (AMD EPYC, Intel Xeon).", "r²SCAN relaxation of a doped cell in VASP, 2 runs (64 atoms): 509 to 3,205 s each on 32 vCPUs (AMD EPYC, Intel Xeon).", "r²SCAN stress of the doped cell in VASP (64 atoms): 2,070 s on 32 vCPUs (AMD EPYC).", "r²SCAN stress of the undoped cell in VASP (64 atoms): 1,606 s on 32 vCPUs (AMD EPYC).", "r²SCAN bands of the doped cell in VASP (64 atoms): 1,609 s on 32 vCPUs (AMD EPYC).", "r²SCAN bands of the undoped cell in VASP (64 atoms): 1,331 s on 32 vCPUs (AMD EPYC).", "TASK bands of the doped cell in VASP (64 atoms): 1,486 s on 32 vCPUs (Intel Xeon).", "TASK bands of the undoped cell in VASP (64 atoms): 1,703 s on 32 vCPUs (AMD EPYC).", "LAK bands of the doped cell in VASP (64 atoms): 1,463 s on 32 vCPUs (AMD EPYC).", "LAK bands of the undoped cell in VASP (64 atoms): 2,315 s on 32 vCPUs (AMD EPYC).", "HSE06 bands of the doped cell in VASP (64 atoms): 9,655 s on 32 vCPUs (AMD EPYC).", "HSE06 bands of the undoped cell in VASP (64 atoms): 8,520 s on 32 vCPUs (AMD EPYC)."]}